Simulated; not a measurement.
{"formula": "Sr11Zn4In9", "space_group": "Cmmm", "property": "orbital make-up of the electronic states", "method": {"name": "r²SCAN, with Löwdin's projections of the states", "program": "our DFT code", "known_error": "In our tests on 61 crystals, our DFT code and VASP agreed within 0.05 eV on a centre and 1 point on a share nine times in ten, but another choice of orbitals often changes a share by 10 to 60% of itself, and typically moves a centre by 0.1 eV, or by 0.3 for an early metal's d and 0.7 for a metal's p."}, "notes": ["Our DFT code projects the states on free atoms' orbitals, made orthogonal by Löwdin's method, and our own script averages over energy, so counts and shares are approximate.", "A shell's centre is the mean energy of the middle 80% of its filled states, over all its element's atoms, and its marks are the means around their 10% and 90% points. Its count includes its share of the bonds, so a formally empty shell has one too.", "In our tests against measurement (in arXiv:1505.05245 and arXiv:2007.11150), r²SCAN put the d states of Zn and Cd 1.6 to 3.2 eV too high.", "Energies are from the Fermi level, and states are counted down to −17 eV. A shell may have gaps between its marks, so its centre is a mean and needn't be a level. Weight in a distant band can pull a mark far out, and the centre too.", "Densities of states are of both spins, and are converged to about 5%, except beside narrow peaks and in dips. Those at the Fermi level are averaged over about 0.1 eV, so beside a steep edge they take in its tail.", "The rest of the states lies in shells that aren't named, such as most elements' outer s, or in no orbital, as between the atoms. Most metals' empty p shells aren't projected on, so their neighbours' counts and shares take in part of that weight.", "The empty d shell of Sr is projected on for the shares, and not for the counts.", "The d shell of Sr is wide enough to take in part of the neighbours' states, so its weight at the Fermi level can be too high.", "These states are calculated without spin–orbit coupling, which would split In 5p."], "structure": {"cell": {"a": 15.689, "b": 23.501, "c": 4.006}, "sites": [["Sr", "2a", 0, 0, 0], ["Sr", "4g", 0.3077, 0, 0], ["Sr", "4i", 0, 0.164, 0], ["Sr", "4i", 0, 0.3759, 0], ["Sr", "8p", 0.2339, 0.1749, 0], ["Zn", "8q", 0.1553, 0.3964, 0.5], ["In", "2c", 0.5, 0, 0.5], ["In", "8q", 0.0989, 0.2715, 0.5], ["In", "8q", 0.1514, 0.0687, 0.5]], "relaxed_in": "r²SCAN", "starting_structure": "a calculated one from the Alexandria database"}, "values": {"filled_shells": {"Zn 3d": {"electrons_per_atom": 10.0, "centre_eV": -7.44, "lower_mark_eV": -7.5, "upper_mark_eV": -7.4}, "In 5s": {"electrons_per_atom": 1.6, "centre_eV": -5.12, "lower_mark_eV": -6.6, "upper_mark_eV": -2.6}, "In 5p": {"electrons_per_atom": 2.9, "centre_eV": -1.38, "lower_mark_eV": -4.1, "upper_mark_eV": -0.4}}, "states_at_the_fermi_level_per_eV_per_atom": 0.48, "mean_states_per_eV_per_atom_in_ranges_from_the_fermi_level": {"−1.5 to 0 eV": 0.66, "−0.3 to 0 eV": 0.51, "0 to 0.3 eV": 0.46, "0 to 1.5 eV": 0.48}, "shares_at_the_fermi_level_percent": {"Sr 4d": 44, "In 5p": 38, "In 5s": 2, "the rest": 16}, "states_at_the_fermi_level_per_eV_per_atom_of_its_element": {"Sr 4d": 0.47, "Zn 3d": 0.006, "In 5s": 0.029, "In 5p": 0.49}}, "ground_state": {"method": "r²SCAN", "program": "our DFT code", "energy_above_hull_meV_per_atom": 49, "magnetic_order": "none"}, "notes_on_the_results": {"notes": ["Within 1.5 eV of the Fermi level the density of states, per eV and atom and averaged over about 0.1 eV, is highest (0.87) at −0.65 eV. It stays above half of that from −1.53 to +0.53 eV, which reaches beyond those 1.5 eV. Within 1.5 eV of the Fermi level it is lowest (0.41) at +1.25 eV."]}, "run_times": {"this_property": ["Our DFT code, r²SCAN single point with density of states, 2 runs (24 atoms, 81 k-points, 400-point k-mesh for the density of states): 1.8 to 4.1 min each on 16 vCPUs (Intel Xeon).", "Of these, the runs added for the analysis of the shells (methods run: r²SCAN) used 29 vCPU-minutes.", "Of these, the runs added for the analysis of the Fermi level (methods run: r²SCAN) used 66 vCPU-minutes.", "A calculation may also rest on runs that weren't added for it."]}}